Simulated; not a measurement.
{"formula": "CaAl2", "space_group": "Fd-3m", "property": "plasma frequency and Fermi velocity", "method": {"name": "r²SCAN", "program": "The DFT code and BoltzTraP2 26.3.1", "known_error": "In our tests on 28 metals, its plasma frequencies missed the measured ones by 13% in the median and were mostly too high, most of all in the magnets Fe and FeSn, at 1.7 and 2.6 times the measured."}, "notes": ["BoltzTraP2 interpolated the bands from 145 irreducible k-points. The sums over the Fermi surface are at 300 K, without spin–orbit coupling. The plasma frequency is Drude's, unscreened. All electrons are taken to have one mean free path λ, which isn't calculated. Correlations that make electrons heavier are left out."], "caution": "The crystal's structure or ground state is in some doubt; see the notes after the results.", "values": {"plasma_frequency_eV": 6.03, "rms_fermi_velocity_1e5_m_per_s": 8.44, "resistivity_times_mean_free_path_1e-16_ohm_m2": 11.7}, "structure": {"origin_choice": 2, "cell": {"a": 7.983}, "sites": [["Ca", "8a", 0.125, 0.125, 0.125], ["Al", "16d", 0.5, 0.5, 0.5]], "relaxed_in": "r²SCAN", "starting_structure": "a measured one from the Crystallography Open Database"}, "ground_state": {"method": "r²SCAN", "program": "dft", "energy_above_hull_meV_per_atom": 0, "magnetic_order": "none"}, "notes_on_the_results": {"notes": ["The remaining notes are on the crystal's structure and ground state.", "Learned potentials relaxed some other structures of this formula and put them higher, and DFT didn't calculate them, so one may still be lower."]}, "run_times": {"this_property": ["r²SCAN single point with band energies, 3 runs (6 atoms, 7×7×7 k-mesh): from 3 s (bands at 72 k-points) to 9 s (bands at 145 k-points) on 4 vCPUs, summing to 16 s.", "r²SCAN single point with band energies, 2 runs (6 atoms, 7×7×7 k-mesh, bands at 320 k-points): 2 to 4 s each on 16 vCPUs (AMD EPYC).", "BoltzTraP2, band interpolation and Boltzmann transport, 3 runs (6 atoms, 4 bands): from 8 s (29 irreducible k-points) to 10 s (145 irreducible k-points) on 4 vCPUs, summing to 27 s.", "Together these used 4.5 vCPU-minutes."]}}